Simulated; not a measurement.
{"formula": "YPO4·2H2O", "space_group": "C2/c", "property": "relaxed structure and formation energy", "method": {"name": "r²SCAN+rVV10", "program": "dft", "known_error": "On layered crystals in our tests, it missed measured formation enthalpies by 0.08 eV per atom and volumes by 1.9% on average. Its competing phases and elements may have used any of our builds. Put on one zero, their energies agreed within 0.13 meV per atom in nine of ten, but about one magnetic run in fifty ended in another state."}, "notes": ["A learned potential took the relaxation's first steps, and DFT finished it. No distortion of lower symmetry was looked for, except any that an order of spins or orbitals brings, so the crystal may be unstable against one.", "The hull is built from a list of measured and predicted phases of these elements, in the same method. Most of those were relaxed by a learned potential and then loosely by DFT, which in a few left the potential's cell as it was.", "In our tests the cohesive energies of 22 transition metals missed by 0.4 eV per atom on average, and a compound carries its elements' errors in proportion.", "The formation energy leaves out zero-point energy, which matters with so much hydrogen.", "A label such as H1 counts that element's sites, in the structure's order.", "Our list of phases has no other structure of this formula, so none was compared.", "The gap in r²SCAN+rVV10 is typically 20 to 30% too narrow, by our tests."], "structure": {"cell": {"a": 6.136, "b": 14.89, "c": 5.551, "beta": 116.04}, "sites": [["Y", "4e", 0, 0.1697, 0.25], ["H", "8f", 0.2478, 0.0847, 0.7638], ["H", "8f", 0.2484, 0.0013, 0.5868], ["P", "4e", 0, 0.6696, 0.25], ["O", "8f", 0.0871, 0.2719, 0.5806], ["O", "8f", 0.2213, 0.0666, 0.5821], ["O", "8f", 0.2243, 0.3873, 0.922]], "relaxed_in": "r²SCAN+rVV10", "before_relaxation": {"source": "a calculated one from the Materials Project", "space_group": "C2/c", "cell": {"a": 6.249, "b": 15.048, "c": 5.612, "beta": 115.36}, "sites": [["Y", "4e", 0, 0.172, 0.25], ["H", "8f", 0.2368, 0.0839, 0.7549], ["H", "8f", 0.2401, 0.0024, 0.573], ["P", "4e", 0, 0.6677, 0.25], ["O", "8f", 0.0883, 0.2736, 0.5824], ["O", "8f", 0.2095, 0.0672, 0.5726], ["O", "8f", 0.2209, 0.3887, 0.9223]]}}, "values": {"formation_energy_eV_per_atom": -2.201, "energy_above_hull_meV_per_atom": 10, "cohesive_energy_eV_per_atom": 5.06, "band_gap_eV": 6.53, "gap_is_direct": false, "least_direct_gap_eV": 6.57, "density_g_per_cm3": 3.21, "volume_Å3_per_atom": 9.49, "magnetic_order": "none", "dimensions_of_bonding": 2, "is_polar": false, "nearest_neighbours_Å": {"H–O": 0.98, "P–O": 1.54, "Y–O": 2.26}, "neighbours": {"Y": "8 O at 2.26 to 2.44 Å", "H1 and H2": "1 O at 0.98 to 0.99 Å, facing 1 O at 1.71 to 1.73 Å (O–H···O 176°)", "P": "4 O at 1.54 Å", "O1": "1 P at 1.54 Å and 2 Y at 2.26 and 2.44 Å", "O2": "2 H at 0.98 and 0.99 Å (107° apart) and 1 Y at 2.32 Å", "O3": "1 P at 1.54 Å and 1 Y at 2.43 Å"}, "shortest_distances_of_other_pairs_Å": {"Y–Y": 3.92}, "lowest_mixture_of_other_formulas": [{"formula": "H2O", "space_group": "R-3", "share_of_atoms": 0.5, "formation_energy_eV_per_atom": -1.067, "structure_is_from": "the Materials Project"}, {"formula": "YPO4", "space_group": "I4_1/amd", "share_of_atoms": 0.5, "formation_energy_eV_per_atom": -3.355, "structure_is_from": "the Materials Project"}], "energy_above_that_mixture_meV_per_atom": 10}, "measured": ["Measured: density 3.17 g/cm³ (weinschenkite, single crystal)."], "notes_on_the_results": {"notes": ["Through its 8 O, Y shares edges with 2 Y and 2 P, and corners with 2 P. Through its 4 O, P shares edges with 2 Y, and corners with 2 Y.", "The strongest bonds, judged by their lengths, form layers, and the shortest contact between those is H–O at 1.71 Å. Between atoms other than H it is O–O at 2.69 Å.", "The formation energy is relative to hcp Y (ferromagnetic in r²SCAN+rVV10, unlike the real metal; the moments lower that metal by about 40 meV per Y atom), H₂ molecules, black P (measured enthalpies usually start from red P or else from white P, which lies higher) and O₂ molecules.", "The relaxed crystal is itself among the listed phases, one from the Materials Project, and the Materials Project or the COD lists a sample in its space group.", "No moments survive from a start with parallel spins.", "The band gap is indirect, from a point near k = (0.45, 0, −0.16) to Γ. The least direct gap lies at Γ. Here k is in the reciprocal axes of the conventional cell."]}, "run_times": {"relaxation_and_ground_state": ["The learned potential PET-MAD, first guess at the structure, which DFT may not use (24 atoms): 12 s on 4 vCPUs (Intel Xeon).", "r²SCAN+rVV10 single point (24 atoms, 48 k-points, spin-polarised): 11 s on 16 vCPUs (AMD EPYC).", "r²SCAN+rVV10 relaxation, 2 runs (24 atoms): 13 s (48 k-points, 10 steps) and 14 s (192 k-points, 2 steps) on 16 vCPUs (AMD EPYC).", "r²SCAN+rVV10 single point with band energies, 2 runs (24 atoms, 48 k-points): 6 s (bands at 15 k-points) and 8 s (bands at 98 k-points) on 16 vCPUs (AMD EPYC).", "Together these used 15 vCPU-minutes."]}}